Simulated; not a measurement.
{"material": "Zn on 3C-SiC(001)", "family": "contacts to silicon carbide", "design": {"semiconductor": "3C-SiC", "face": "(001)", "contact": "Zn"}, "name": "Zn on 3C-SiC(001)", "semiconductor": "3C-SiC", "semiconductor_face": "(001)", "contact": "Zn", "contact_structure": "hcp", "contact_space_group": "P6_3/mmc", "spin": "none, so any magnetic order is left out", "terminating_element": null, "segregated_element": null, "method": "Periodic cells of alternating semiconductor and contact, each with two interfaces and its own orientation of the contact, which takes the strain. The learned potential PET-MAD chose each cell's endings and arrangement. Our DFT code then relaxed all but the semiconductor's middle in r²SCAN (PAW, 480 eV). A barrier joins r²SCAN's Fermi level to the bulk's HSE06 band edges through the electrostatic potential in that middle, with spin–orbit coupling in the valence edge. It and the interface energy are means of the cell's two interfaces. The interface energy is against the bulk semiconductor and the strained contact, whose strain energy is the learned potential's, at the chemical potentials given, which are in the middle of any range that is left free, and against the pure element for any added atoms. That with no reservoir has each cell at the potentials that favour it least, of those that the two crystals allow. A relaxation has settled once its forces are under 0.12 eV/Å and the next step promises under 0.03 eV, or once they are under 0.35 eV/Å and two steps have gained under 0.03 eV.", "check_against_measurements": {"summary": "This method failed its comparison with measurements on such contacts. Against 8 published barriers of cleanly laid or reacted contacts on bare 6H-SiC, it was 0.39 eV off (root mean square), and 0.18 eV too high on average. Seven more, on oxygen-covered 3C-SiC, were 0.71 eV too low. Over all 15, the difference between two contacts was 0.51 eV off, which is worse than the 0.41 eV of predicting none, and had the right sign in only 12 of 23 pairs that differ by 0.2 eV or more. Most compounds, and interface energies, are unchecked. The calculated gaps are 0.11 to 0.14 eV under the measured ones in Hara's thesis (Kyoto University). So these values are this method's, and aren't known to be a real contact's.", "properties": {}}, "notes": ["every interface is clean and at 0 K; the search lets the outer 3 to 4 Å of each crystal mix, which for a reactive metal can take up most or all of the contact, as that may be only 11 Å thick", "the search is short and can miss the lowest arrangement, and the barriers have no image lowering or band bending", "the k-mesh is shifted to leave out the zone's centre, so states at a band's very edge aren't sampled; a negative barrier means that the Fermi level lies in the band, and its size is rough", "VASP supplied the band edges' small steps from the k-mesh to the true extrema, and the spin–orbit shift"], "caution": "Some of these results are doubtful; see the notes after them.", "electron_barrier_eV": 0.18, "hole_barrier_eV": 2.04, "hse06_band_gap_eV": 2.22, "interface_energy_J_per_m2": 1.84, "interface_energy_with_no_reservoir_J_per_m2": 2.14, "values_are": "means over the cells", "cells_without_a_result": 0, "barrier_standard_error_eV": 0.19, "barrier_standard_error_is": "from the 0.27 eV by which such a contact's cells usually scatter", "chemical_potentials_against_the_elements_eV": {"Si": -0.36, "C": -0.36, "Zn": 0.0}, "cells": [{"contact_face": "(0001)", "contact_strains_percent": [-0.6, -4.4], "area_angstrom2": 56.9, "formula": "C54Si60Zn66", "electron_barrier_eV": 0.19, "hole_barrier_eV": 2.03, "interface_energy_J_per_m2": 1.9, "k_mesh": [4, 4, 1], "largest_force_eV_per_angstrom": 0.05, "relaxation_settled": true, "thickest_mixed_layer_angstrom": 0.0, "contact_atoms": 66, "contact_atoms_over_3.6_angstrom_from_the_semiconductors": 50, "structure_from_the_learned_potential": {"lattice_angstrom": [[3.079, 6.157, 0.0], [-6.157, 6.157, 0.0], [-1.421, 0.144, 39.184]], "species": ["Zn", "Zn", "Zn", "Zn", "Zn", "Zn", "Zn", "Zn", "Zn", "Zn", "Zn", "Zn", "Zn", "Zn", "Zn", "Zn", "Zn", "Zn", "Zn", "Zn", "Si", "Si", "Si", "Si", "Si", "Si", "C", "C", "C", "C", "C", "C", "Si", "Si", "Si", "Si", "Si", "Si", "C", "C", "C", "C", "C", "C", "Si", "Si", "Si", "Si", "Si", "Si", "C", "C", "C", "C", "C", "C", "Si", "Si", "Si", "Si", "Si", "Si", "C", "C", "C", "C", "C", "C", "Si", "Si", "Si", "Si", "Si", "Si", "C", "C", "C", "C", "C", "C", "Si", "Si", "Si", "Si", "Si", "Si", "C", "C", "C", "C", "C", "C", "Si", "Si", "Si", "Si", "Si", "Si", "C", "C", "C", "C", "C", "C", "Si", "Si", "Si", "Si", "Si", "Si", "C", "C", "C", "C", "C", "C", "Si", "Si", "Si", "Si", "Si", "Si", "C", "C", "C", "C", "C", "C", "Si", "Si", "Si", "Si", "Si", "Si", "Zn", "Zn", "Zn", "Zn", "Zn", "Zn", "Zn", "Zn", "Zn", "Zn", "Zn", "Zn", "Zn", "Zn", "Zn", "Zn", "Zn", "Zn", "Zn", "Zn", "Zn", "Zn", "Zn", "Zn", "Zn", "Zn", "Zn", "Zn", "Zn", "Zn", "Zn", "Zn", "Zn", "Zn", "Zn", "Zn", "Zn", "Zn", "Zn", "Zn", "Zn", "Zn", "Zn", "Zn", "Zn", "Zn"], "cartesian_positions_angstrom": [[-4.239, 8.159, -15.784], [-1.161, 5.08, -15.784], [1.236, 7.281, -15.874], [-1.843, 10.359, -15.874], [-1.443, 7.717, -15.633], [1.636, 4.638, -15.633], [-5.825, 6.388, -14.672], [-2.746, 3.309, -14.672], [-0.28, 2.877, -14.722], [-3.359, 5.956, -14.722], [-1.247, 6.299, -13.368], [-4.325, 9.377, -13.368], [1.237, 6.043, -13.442], [-1.842, 9.121, -13.441], [-3.098, 4.628, -12.34], [-0.02, 1.549, -12.34], [-2.881, 11.16, -12.232], [0.197, 8.082, -12.232], [-0.185, 4.26, -12.22], [-3.263, 7.338, -12.22], [1.556, 4.621, -10.399], [-1.522, 7.7, -10.398], [-4.54, 4.649, -10.31], [-1.636, 4.598, -10.319], [-1.462, 1.57, -10.31], [-4.714, 7.678, -10.318], [-1.537, 6.17, -9.284], [1.533, 6.15, -9.282], [1.542, 3.093, -9.284], [-1.543, 9.23, -9.282], [-1.541, 3.086, -9.219], [-4.618, 6.165, -9.22], [-0.001, 6.16, -8.186], [-3.078, 9.239, -8.187], [3.07, 6.153, -8.164], [-3.07, 6.172, -8.165], [0.008, 3.094, -8.164], [-0.009, 9.231, -8.162], [-0.001, 1.544, -7.088], [-3.08, 4.623, -7.086], [-3.083, 10.772, -7.087], [-0.005, 7.692, -7.086], [0.004, 4.629, -7.085], [-3.074, 7.708, -7.087], [-1.542, 10.779, -5.989], [1.538, 7.697, -5.99], [-4.617, 7.699, -5.991], [-1.538, 4.62, -5.988], [1.54, 4.619, -5.986], [-1.54, 7.699, -5.986], [-1.54, 3.079, -4.906], [-1.541, 6.159, -4.903], [-1.538, 9.239, -4.904], [-4.618, 6.161, -4.905], [1.538, 3.08, -4.904], [1.54, 6.158, -4.904], [3.079, 6.157, -3.81], [0.0, 3.079, -3.81], [0.0, 6.157, -3.81], [0.0, 9.236, -3.81], [-3.079, 6.157, -3.81], [-3.079, 9.236, -3.81], [0.0, 1.539, -2.721], [0.0, 4.618, -2.721], [0.0, 7.696, -2.721], [-3.079, 4.618, -2.721], [-3.079, 7.696, -2.721], [-3.079, 10.775, -2.721], [-1.539, 10.775, -1.633], [-4.618, 7.696, -1.633], [1.539, 4.618, -1.633], [1.539, 7.696, -1.633], [-1.539, 4.618, -1.633], [-1.539, 7.696, -1.633], [-4.618, 6.157, -0.544], [1.539, 3.079, -0.544], [1.539, 6.157, -0.544], [-1.539, 3.079, -0.544], [-1.539, 6.157, -0.544], [-1.539, 9.236, -0.544], [0.0, 9.236, 0.544], [-3.079, 6.157, 0.544], [-3.079, 9.236, 0.544], [3.079, 6.157, 0.544], [0.0, 3.079, 0.544], [0.0, 6.157, 0.544], [-3.079, 4.618, 1.633], [-3.079, 7.696, 1.633], [-3.079, 10.775, 1.633], [0.0, 1.539, 1.633], [0.0, 4.618, 1.633], [0.0, 7.696, 1.633], [1.539, 7.696, 2.721], [-1.539, 4.618, 2.721], [-1.539, 7.696, 2.721], [-1.539, 10.775, 2.721], [-4.618, 7.696, 2.721], [1.539, 4.618, 2.721], [-1.539, 3.079, 3.81], [-1.539, 6.157, 3.81], [-1.539, 9.236, 3.81], [-4.618, 6.157, 3.81], [1.539, 3.079, 3.81], [1.539, 6.157, 3.81], [3.079, 6.157, 4.895], [0.002, 3.076, 4.896], [-0.002, 6.156, 4.896], [0.001, 9.234, 4.895], [-3.077, 6.155, 4.896], [-3.08, 9.235, 4.896], [-3.082, 10.775, 5.992], [0.002, 4.616, 5.992], [0.002, 1.536, 5.994], [-3.077, 4.615, 5.994], [-3.076, 7.694, 5.991], [-0.004, 7.696, 5.992], [-4.621, 4.611, 7.071], [-1.542, 1.532, 7.071], [1.538, 4.618, 7.082], [-1.541, 7.696, 7.082], [-1.533, 4.615, 7.076], [-4.611, 7.694, 7.077], [1.531, 6.161, 8.18], [-1.547, 9.24, 8.179], [1.549, 3.078, 8.169], [-1.529, 6.156, 8.168], [-4.617, 6.144, 8.159], [-1.538, 3.066, 8.16], [-0.001, 6.188, 9.282], [-3.079, 9.266, 9.282], [-3.074, 12.32, 9.245], [0.004, 9.242, 9.246], [-3.075, 6.108, 9.228], [0.004, 3.03, 9.228], [-3.136, 7.631, 11.076], [-0.057, 4.552, 11.077], [-0.367, 7.768, 11.203], [-3.446, 10.847, 11.203], [0.22, 1.506, 11.141], [-2.858, 4.585, 11.141], [-1.905, 7.698, 13.228], [1.174, 4.62, 13.227], [-4.414, 8.294, 13.147], [-1.336, 5.216, 13.147], [-2.6, 10.085, 13.824], [0.478, 7.006, 13.824], [-0.149, 9.509, 13.473], [-3.228, 12.587, 13.473], [-0.762, 2.744, 13.184], [-3.841, 5.822, 13.184], [-0.925, 10.527, 15.975], [-4.611, 6.815, 15.575], [2.154, 7.449, 15.975], [-2.847, 8.574, 16.428], [0.986, 3.174, 15.481], [-1.533, 3.737, 15.575], [-3.422, 11.128, 16.154], [0.232, 5.495, 16.428], [-2.093, 6.252, 15.481], [-0.344, 8.05, 16.154], [-1.663, 11.687, 18.28], [0.884, 1.879, 17.98], [1.416, 8.608, 18.28], [-3.573, 9.78, 18.784], [0.074, 4.174, 19.056], [-2.195, 4.958, 17.98], [1.999, 6.107, 18.477], [-0.494, 6.702, 18.784], [-3.004, 7.252, 19.056], [-1.08, 9.185, 18.477], [-0.478, 10.885, 20.678], [-4.302, 7.035, 21.553], [2.601, 7.806, 20.678], [-2.332, 9.044, 21.14], [1.342, 3.478, 21.323], [-1.223, 3.957, 21.553], [-2.959, 11.493, 20.783], [0.747, 5.965, 21.14], [-1.737, 6.556, 21.323], [0.12, 8.415, 20.783]]}, "structure_relaxed_in_r2scan": {"lattice_angstrom": [[3.079, 6.157, 0.0], [-6.157, 6.157, 0.0], [-1.077, -0.105, 39.514]], "species": ["Zn", "Zn", "Zn", "Zn", "Zn", "Zn", "Zn", "Zn", "Zn", "Zn", "Zn", "Zn", "Zn", "Zn", "Zn", "Zn", "Zn", "Zn", "Zn", "Zn", "Si", "Si", "Si", "Si", "Si", "Si", "C", "C", "C", "C", "C", "C", "Si", "Si", "Si", "Si", "Si", "Si", "C", "C", "C", "C", "C", "C", "Si", "Si", "Si", "Si", "Si", "Si", "C", "C", "C", "C", "C", "C", "Si", "Si", "Si", "Si", "Si", "Si", "C", "C", "C", "C", "C", "C", "Si", "Si", "Si", "Si", "Si", "Si", "C", "C", "C", "C", "C", "C", "Si", "Si", "Si", "Si", "Si", "Si", "C", "C", "C", "C", "C", "C", "Si", "Si", "Si", "Si", "Si", "Si", "C", "C", "C", "C", "C", "C", "Si", "Si", "Si", "Si", "Si", "Si", "C", "C", "C", "C", "C", "C", "Si", "Si", "Si", "Si", "Si", "Si", "C", "C", "C", "C", "C", "C", "Si", "Si", "Si", "Si", "Si", "Si", "Zn", "Zn", "Zn", "Zn", "Zn", "Zn", "Zn", "Zn", "Zn", "Zn", "Zn", "Zn", "Zn", "Zn", "Zn", "Zn", "Zn", "Zn", "Zn", "Zn", "Zn", "Zn", "Zn", "Zn", "Zn", "Zn", "Zn", "Zn", "Zn", "Zn", "Zn", "Zn", "Zn", "Zn", "Zn", "Zn", "Zn", "Zn", "Zn", "Zn", "Zn", "Zn", "Zn", "Zn", "Zn", "Zn"], "cartesian_positions_angstrom": [[-4.034, 8.275, -15.792], [-0.955, 5.197, -15.792], [1.13, 7.285, -16.014], [-1.948, 10.363, -16.014], [-1.471, 7.762, -15.783], [1.607, 4.684, -15.783], [-5.816, 6.411, -14.763], [-2.738, 3.332, -14.763], [-0.273, 2.838, -14.913], [-3.352, 5.916, -14.913], [-1.302, 6.269, -13.438], [-4.38, 9.348, -13.438], [1.23, 6.055, -13.544], [-1.848, 9.133, -13.544], [-3.098, 4.623, -12.342], [-0.019, 1.544, -12.342], [-2.958, 11.111, -12.228], [0.121, 8.033, -12.228], [-0.112, 4.314, -12.196], [-3.19, 7.392, -12.196], [1.553, 4.617, -10.362], [-1.526, 7.696, -10.362], [-4.574, 4.639, -10.33], [-1.592, 4.594, -10.33], [-1.495, 1.56, -10.33], [-4.67, 7.673, -10.33], [-1.536, 6.154, -9.266], [1.536, 6.158, -9.265], [1.543, 3.075, -9.266], [-1.542, 9.237, -9.265], [-1.539, 3.077, -9.225], [-4.617, 6.156, -9.225], [-0.0, 6.155, -8.173], [-3.078, 9.233, -8.173], [3.074, 6.151, -8.159], [-3.073, 6.162, -8.159], [0.006, 3.083, -8.16], [-0.005, 9.23, -8.159], [0.0, 1.539, -7.076], [-3.078, 4.617, -7.075], [-3.083, 10.77, -7.076], [-0.005, 7.691, -7.076], [0.005, 4.62, -7.075], [-3.073, 7.699, -7.074], [-1.54, 10.775, -5.988], [1.538, 7.696, -5.987], [-4.617, 7.696, -5.987], [-1.538, 4.617, -5.987], [1.54, 4.617, -5.984], [-1.539, 7.696, -5.984], [-1.539, 3.078, -4.899], [-1.54, 6.156, -4.897], [-1.539, 9.236, -4.898], [-4.618, 6.157, -4.899], [1.539, 3.078, -4.897], [1.54, 6.157, -4.897], [3.079, 6.157, -3.81], [0.0, 3.079, -3.81], [0.0, 6.157, -3.81], [0.0, 9.236, -3.81], [-3.079, 6.157, -3.81], [-3.079, 9.236, -3.81], [0.0, 1.539, -2.721], [0.0, 4.618, -2.721], [0.0, 7.696, -2.721], [-3.079, 4.618, -2.721], [-3.079, 7.696, -2.721], [-3.079, 10.775, -2.721], [-1.539, 10.775, -1.633], [-4.618, 7.696, -1.633], [1.539, 4.618, -1.633], [1.539, 7.696, -1.633], [-1.539, 4.618, -1.633], [-1.539, 7.696, -1.633], [-4.618, 6.157, -0.544], [1.539, 3.079, -0.544], [1.539, 6.157, -0.544], [-1.539, 3.079, -0.544], [-1.539, 6.157, -0.544], [-1.539, 9.236, -0.544], [0.0, 9.236, 0.544], [-3.079, 6.157, 0.544], [-3.079, 9.236, 0.544], [3.079, 6.157, 0.544], [0.0, 3.079, 0.544], [0.0, 6.157, 0.544], [-3.079, 4.618, 1.633], [-3.079, 7.696, 1.633], [-3.079, 10.775, 1.633], [0.0, 1.539, 1.633], [0.0, 4.618, 1.633], [0.0, 7.696, 1.633], [1.539, 7.696, 2.721], [-1.539, 4.618, 2.721], [-1.539, 7.696, 2.721], [-1.539, 10.775, 2.721], [-4.618, 7.696, 2.721], [1.539, 4.618, 2.721], [-1.539, 3.079, 3.81], [-1.539, 6.157, 3.81], [-1.539, 9.236, 3.81], [-4.618, 6.157, 3.81], [1.539, 3.079, 3.81], [1.539, 6.157, 3.81], [3.08, 6.154, 4.895], [0.002, 3.074, 4.896], [-0.0, 6.154, 4.896], [0.002, 9.232, 4.895], [-3.076, 6.154, 4.896], [-3.079, 9.233, 4.896], [-3.079, 10.772, 5.984], [0.006, 4.613, 5.984], [0.007, 1.533, 5.984], [-3.071, 4.612, 5.984], [-3.072, 7.692, 5.984], [-0.001, 7.693, 5.983], [-4.615, 4.608, 7.061], [-1.537, 1.529, 7.061], [1.54, 4.614, 7.078], [-1.538, 7.692, 7.078], [-1.527, 4.612, 7.072], [-4.606, 7.691, 7.072], [1.537, 6.161, 8.167], [-1.542, 9.24, 8.167], [1.554, 3.071, 8.158], [-1.525, 6.15, 8.158], [-4.608, 6.136, 8.148], [-1.53, 3.057, 8.148], [0.004, 6.205, 9.284], [-3.075, 9.284, 9.284], [-3.066, 12.311, 9.23], [0.012, 9.232, 9.23], [-3.07, 6.103, 9.235], [0.009, 3.025, 9.235], [-3.1, 7.64, 11.062], [-0.021, 4.562, 11.062], [-0.415, 7.818, 11.183], [-3.493, 10.897, 11.183], [0.332, 1.461, 11.113], [-2.747, 4.539, 11.113], [-1.893, 7.771, 13.256], [1.185, 4.692, 13.256], [-4.38, 8.378, 13.141], [-1.302, 5.3, 13.141], [-2.546, 10.18, 13.808], [0.532, 7.101, 13.808], [-0.129, 9.583, 13.436], [-3.208, 12.661, 13.436], [-0.769, 2.801, 13.023], [-3.848, 5.88, 13.023], [-0.945, 10.586, 16.1], [-4.656, 6.846, 15.594], [2.134, 7.507, 16.1], [-2.906, 8.631, 16.291], [0.9, 3.199, 15.445], [-1.577, 3.768, 15.594], [-3.474, 11.142, 16.14], [0.173, 5.553, 16.291], [-2.178, 6.277, 15.445], [-0.395, 8.063, 16.14], [-1.782, 11.732, 18.441], [0.722, 1.906, 18.266], [1.297, 8.654, 18.441], [-3.67, 9.833, 18.88], [-0.001, 4.246, 19.029], [-2.356, 4.984, 18.266], [1.863, 6.128, 18.444], [-0.592, 6.754, 18.88], [-3.08, 7.325, 19.029], [-1.216, 9.207, 18.444], [-0.647, 10.802, 21.736], [-4.262, 7.141, 21.494], [2.431, 7.723, 21.736], [-2.371, 9.028, 21.068], [1.31, 3.501, 21.422], [-1.183, 4.062, 21.494], [-2.968, 11.557, 20.941], [0.708, 5.95, 21.068], [-1.768, 6.579, 21.422], [0.11, 8.478, 20.941]]}}, {"contact_face": "(0001)", "contact_strains_percent": [5.4, -4.4], "area_angstrom2": 66.3, "formula": "C70Si77Zn57", "electron_barrier_eV": 0.17, "hole_barrier_eV": 2.05, "interface_energy_J_per_m2": 1.78, "rough_electron_barriers_at_the_semiconductors_upper_and_lower_faces_from_the_field_in_its_middle_eV": [0.05, 0.29], "k_mesh": [4, 4, 1], "largest_force_eV_per_angstrom": 0.055, "relaxation_settled": true, "thickest_mixed_layer_angstrom": 0.0, "contact_atoms": 57, "contact_atoms_over_3.6_angstrom_from_the_semiconductors": 40, "structure_from_the_learned_potential": {"lattice_angstrom": [[3.079, 6.157, 0.0], [-9.236, 3.079, 0.0], [4.879, 1.442, 36.564]], "species": ["Zn", "Zn", "Zn", "Zn", "Zn", "Zn", "Zn", "Zn", "Zn", "Zn", "Zn", "Zn", "Zn", "Zn", "Zn", "Zn", "Si", "Si", "Si", "Si", "Si", "Si", "Si", "C", "C", "C", "C", "C", "C", "C", "Si", "Si", "Si", "Si", "Si", "Si", "Si", "C", "C", "C", "C", "C", "C", "C", "Si", "Si", "Si", "Si", "Si", "Si", "Si", "C", "C", "C", "C", "C", "C", "C", "Si", "Si", "Si", "Si", "Si", "Si", "Si", "C", "C", "C", "C", "C", "C", "C", "Si", "Si", "Si", "Si", "Si", "Si", "Si", "C", "C", "C", "C", "C", "C", "C", "Si", "Si", "Si", "Si", "Si", "Si", "Si", "C", "C", "C", "C", "C", "C", "C", "Si", "Si", "Si", "Si", "Si", "Si", "Si", "C", "C", "C", "C", "C", "C", "C", "Si", "Si", "Si", "Si", "Si", "Si", "Si", "C", "C", "C", "C", "C", "C", "C", "Si", "Si", "Si", "Si", "Si", "Si", "Si", "C", "C", "C", "C", "C", "C", "C", "Si", "Si", "Si", "Si", "Si", "Si", "Si", "C", "C", "C", "C", "C", "C", "C", "Si", "Si", "Si", "Si", "Si", "Si", "Si", "Zn", "Zn", "Zn", "Zn", "Zn", "Zn", "Zn", "Zn", "Zn", "Zn", "Zn", "Zn", "Zn", "Zn", "Zn", "Zn", "Zn", "Zn", "Zn", "Zn", "Zn", "Zn", "Zn", "Zn", "Zn", "Zn", "Zn", "Zn", "Zn", "Zn", "Zn", "Zn", "Zn", "Zn", "Zn", "Zn", "Zn", "Zn", "Zn", "Zn", "Zn"], "cartesian_positions_angstrom": [[-6.842, 5.366, -14.436], [-9.368, 4.174, -14.608], [-7.512, 2.787, -13.736], [0.211, 3.652, -14.304], [-4.839, 2.953, -13.9], [-2.157, 2.827, -14.094], [0.682, 6.203, -14.241], [-4.559, 6.265, -13.641], [-1.854, 6.01, -13.768], [-6.711, 7.628, -12.928], [-3.266, 1.493, -12.302], [-3.203, 4.416, -12.303], [0.016, 4.834, -12.113], [-0.062, 1.848, -12.23], [-6.05, 4.519, -12.208], [-3.046, 7.668, -12.064], [-7.66, 4.63, -10.382], [1.821, 4.629, -10.373], [-4.832, 7.698, -10.367], [-4.55, 4.611, -10.288], [-1.674, 1.548, -10.369], [-4.512, 1.537, -10.266], [-1.656, 4.618, -10.358], [-7.679, 6.161, -9.296], [-7.704, 3.095, -9.283], [1.55, 6.165, -9.287], [-4.621, 6.168, -9.248], [-1.552, 6.142, -9.24], [-1.557, 3.084, -9.269], [-4.616, 3.078, -9.216], [-6.173, 3.08, -8.17], [0.004, 3.086, -8.202], [-6.158, 6.155, -8.164], [0.002, 0.023, -8.177], [-3.088, 6.168, -8.156], [0.01, 6.138, -8.179], [-3.072, 3.08, -8.14], [-6.159, 7.707, -7.092], [-6.165, 4.618, -7.082], [0.002, 1.556, -7.095], [-3.085, 7.704, -7.078], [0.004, 4.61, -7.094], [-3.08, 4.625, -7.072], [-3.074, 1.525, -7.086], [-7.701, 4.623, -5.988], [-4.624, 7.701, -5.986], [1.54, 4.619, -5.992], [-4.622, 4.618, -5.984], [-1.535, 1.54, -5.99], [-1.535, 4.618, -5.988], [-4.617, 1.537, -5.989], [-1.539, 3.078, -4.904], [-1.538, 6.156, -4.902], [-7.696, 6.16, -4.903], [1.54, 6.157, -4.905], [-4.617, 3.077, -4.902], [-4.62, 6.159, -4.903], [-7.699, 3.083, -4.903], [0.0, 0.0, -3.81], [0.0, 3.079, -3.81], [-6.157, 3.079, -3.81], [-6.157, 6.157, -3.81], [0.0, 6.157, -3.81], [-3.079, 3.079, -3.81], [-3.079, 6.157, -3.81], [0.0, 1.539, -2.721], [0.0, 4.618, -2.721], [-6.157, 4.618, -2.721], [-6.157, 7.696, -2.721], [-3.079, 1.539, -2.721], [-3.079, 4.618, -2.721], [-3.079, 7.696, -2.721], [-4.618, 7.696, -1.633], [-7.696, 4.618, -1.633], [-4.618, 1.539, -1.633], [-4.618, 4.618, -1.633], [1.539, 4.618, -1.633], [-1.539, 1.539, -1.633], [-1.539, 4.618, -1.633], [-7.696, 3.079, -0.544], [-7.696, 6.157, -0.544], [-4.618, 3.079, -0.544], [-4.618, 6.157, -0.544], [1.539, 6.157, -0.544], [-1.539, 3.079, -0.544], [-1.539, 6.157, -0.544], [-3.079, 6.157, 0.544], [-6.157, 3.079, 0.544], [0.0, 6.157, 0.544], [-3.079, 3.079, 0.544], [-6.157, 6.157, 0.544], [0.0, 0.0, 0.544], [0.0, 3.079, 0.544], [-3.079, 7.696, 1.633], [-6.157, 4.618, 1.633], [-3.079, 1.539, 1.633], [-3.079, 4.618, 1.633], [-6.157, 7.696, 1.633], [0.0, 1.539, 1.633], [0.0, 4.618, 1.633], [-1.539, 4.618, 2.721], [-4.618, 1.539, 2.721], [1.539, 4.618, 2.721], [-1.539, 1.539, 2.721], [-4.618, 4.618, 2.721], [-4.618, 7.696, 2.721], [-7.696, 4.618, 2.721], [-1.539, 6.157, 3.81], [-4.618, 3.079, 3.81], [1.539, 6.157, 3.81], [-1.539, 3.079, 3.81], [-4.618, 6.157, 3.81], [-7.696, 3.079, 3.81], [1.539, 3.079, 3.81], [0.001, 3.077, 4.897], [0.0, 6.154, 4.894], [-6.158, 6.156, 4.896], [0.001, -0.002, 4.895], [-3.077, 3.076, 4.897], [-3.079, 6.157, 4.896], [-6.156, 3.077, 4.896], [-3.078, 1.532, 5.986], [-6.157, 7.697, 5.988], [-3.076, 4.618, 5.99], [0.002, 4.617, 5.992], [-6.158, 4.615, 5.992], [-3.08, 7.696, 5.992], [-0.001, 1.536, 5.989], [-4.622, 7.702, 7.075], [-4.616, 4.618, 7.073], [-1.535, 7.691, 7.071], [1.542, 4.62, 7.075], [-1.54, 1.532, 7.072], [-1.536, 4.619, 7.078], [-7.699, 4.614, 7.077], [-4.616, 6.166, 8.165], [-1.542, 3.069, 8.162], [-4.62, 3.07, 8.162], [-7.687, 6.16, 8.167], [-7.714, 3.079, 8.188], [1.54, 6.155, 8.186], [-1.52, 6.16, 8.183], [0.002, 3.073, 9.23], [-3.074, 6.156, 9.241], [-6.158, 3.072, 9.241], [-6.147, 6.163, 9.254], [-3.085, 3.066, 9.246], [0.018, 6.149, 9.288], [3.06, 6.149, 9.292], [-6.14, 4.615, 10.312], [-3.094, 4.614, 10.31], [-3.076, 7.694, 10.328], [0.009, 4.59, 10.344], [-0.011, 1.552, 10.348], [-3.069, 1.531, 10.394], [-6.166, 7.694, 10.408], [-7.671, 4.694, 11.376], [-1.559, 4.505, 11.374], [-4.615, 4.612, 11.399], [-1.558, 7.711, 11.435], [1.508, 4.338, 11.458], [-4.587, 7.692, 11.442], [-1.52, 1.798, 11.456], [-7.33, 3.102, 13.304], [-1.781, 6.125, 13.265], [-4.674, 3.096, 13.292], [-4.478, 6.114, 13.29], [-1.882, 3.33, 13.463], [-7.477, 5.821, 13.484], [0.679, 5.24, 13.595], [-0.68, 1.003, 13.632], [-6.044, 7.872, 14.467], [-3.567, 1.464, 15.045], [-3.461, 4.05, 15.403], [-5.867, 2.938, 15.485], [-0.988, 5.088, 15.554], [-5.669, 5.554, 15.484], [-3.16, 6.617, 15.391], [-8.205, 4.098, 15.57], [-1.172, 2.543, 15.81], [1.192, 3.648, 15.829], [1.515, 6.194, 15.959], [-3.782, 7.912, 17.573], [-4.093, 5.403, 17.638], [-4.379, 2.902, 17.96], [-5.995, 9.341, 17.967], [-6.303, 6.838, 17.776], [-6.629, 4.281, 17.634], [-2.099, 1.529, 18.067], [0.711, 5.151, 18.188], [0.328, 2.624, 18.139], [-1.434, 6.571, 17.654], [-1.883, 4.051, 17.885], [-5.945, 2.919, 20.237], [-3.194, 6.608, 19.837], [-3.488, 4.054, 20.146], [-8.407, 4.25, 20.26], [-5.585, 7.89, 20.04], [-5.941, 5.371, 19.903], [-1.359, 2.634, 20.839], [1.502, 6.212, 20.836], [1.138, 3.719, 20.37], [-3.682, 1.499, 20.109], [-1.034, 5.108, 20.251]]}, "structure_relaxed_in_r2scan": {"lattice_angstrom": [[3.079, 6.157, 0.0], [-9.236, 3.079, 0.0], [5.034, 1.31, 36.435]], "species": ["Zn", "Zn", "Zn", "Zn", "Zn", "Zn", "Zn", "Zn", "Zn", "Zn", "Zn", "Zn", "Zn", "Zn", "Zn", "Zn", "Si", "Si", "Si", "Si", "Si", "Si", "Si", "C", "C", "C", "C", "C", "C", "C", "Si", "Si", "Si", "Si", "Si", "Si", "Si", "C", "C", "C", "C", "C", "C", "C", "Si", "Si", "Si", "Si", "Si", "Si", "Si", "C", "C", "C", "C", "C", "C", "C", "Si", "Si", "Si", "Si", "Si", "Si", "Si", "C", "C", "C", "C", "C", "C", "C", "Si", "Si", "Si", "Si", "Si", "Si", "Si", "C", "C", "C", "C", "C", "C", "C", "Si", "Si", "Si", "Si", "Si", "Si", "Si", "C", "C", "C", "C", "C", "C", "C", "Si", "Si", "Si", "Si", "Si", "Si", "Si", "C", "C", "C", "C", "C", "C", "C", "Si", "Si", "Si", "Si", "Si", "Si", "Si", "C", "C", "C", "C", "C", "C", "C", "Si", "Si", "Si", "Si", "Si", "Si", "Si", "C", "C", "C", "C", "C", "C", "C", "Si", "Si", "Si", "Si", "Si", "Si", "Si", "C", "C", "C", "C", "C", "C", "C", "Si", "Si", "Si", "Si", "Si", "Si", "Si", "Zn", "Zn", "Zn", "Zn", "Zn", "Zn", "Zn", "Zn", "Zn", "Zn", "Zn", "Zn", "Zn", "Zn", "Zn", "Zn", "Zn", "Zn", "Zn", "Zn", "Zn", "Zn", "Zn", "Zn", "Zn", "Zn", "Zn", "Zn", "Zn", "Zn", "Zn", "Zn", "Zn", "Zn", "Zn", "Zn", "Zn", "Zn", "Zn", "Zn", "Zn"], "cartesian_positions_angstrom": [[-6.917, 5.281, -14.336], [-9.452, 4.019, -14.444], [-7.584, 2.762, -13.506], [0.194, 3.544, -14.278], [-4.966, 3.005, -13.939], [-2.25, 2.935, -14.114], [0.546, 6.154, -14.235], [-4.623, 6.277, -13.674], [-1.955, 5.991, -13.829], [-6.82, 7.665, -12.998], [-3.311, 1.516, -12.361], [-3.275, 4.456, -12.308], [0.02, 4.744, -12.076], [-0.123, 1.831, -12.141], [-5.986, 4.518, -12.173], [-3.047, 7.602, -12.012], [-7.628, 4.631, -10.39], [1.912, 4.631, -10.387], [-4.831, 7.704, -10.32], [-4.547, 4.61, -10.254], [-1.757, 1.548, -10.353], [-4.471, 1.522, -10.25], [-1.653, 4.614, -10.364], [-7.661, 6.168, -9.299], [-7.682, 3.109, -9.264], [1.553, 6.159, -9.294], [-4.603, 6.158, -9.223], [-1.547, 6.126, -9.229], [-1.57, 3.083, -9.265], [-4.609, 3.074, -9.205], [-6.165, 3.079, -8.159], [0.011, 3.086, -8.22], [-6.154, 6.151, -8.158], [0.006, 0.035, -8.185], [-3.075, 6.166, -8.145], [0.02, 6.12, -8.184], [-3.068, 3.08, -8.13], [-6.154, 7.712, -7.092], [-6.157, 4.617, -7.067], [0.006, 1.56, -7.092], [-3.078, 7.702, -7.065], [0.008, 4.601, -7.088], [-3.075, 4.623, -7.057], [-3.071, 1.518, -7.084], [-7.698, 4.624, -5.989], [-4.621, 7.703, -5.988], [1.544, 4.617, -5.996], [-4.618, 4.62, -5.979], [-1.532, 1.538, -5.994], [-1.53, 4.614, -5.986], [-4.611, 1.535, -5.986], [-1.538, 3.075, -4.898], [-1.536, 6.154, -4.897], [-7.694, 6.161, -4.898], [1.542, 6.156, -4.902], [-4.615, 3.076, -4.897], [-4.62, 6.162, -4.896], [-7.699, 3.084, -4.898], [0.0, 0.0, -3.81], [0.0, 3.079, -3.81], [-6.157, 3.079, -3.81], [-6.157, 6.157, -3.81], [0.0, 6.157, -3.81], [-3.079, 3.079, -3.81], [-3.079, 6.157, -3.81], [0.0, 1.539, -2.721], [0.0, 4.618, -2.721], [-6.157, 4.618, -2.721], [-6.157, 7.696, -2.721], [-3.079, 1.539, -2.721], [-3.079, 4.618, -2.721], [-3.079, 7.696, -2.721], [-4.618, 7.696, -1.633], [-7.696, 4.618, -1.633], [-4.618, 1.539, -1.633], [-4.618, 4.618, -1.633], [1.539, 4.618, -1.633], [-1.539, 1.539, -1.633], [-1.539, 4.618, -1.633], [-7.696, 3.079, -0.544], [-7.696, 6.157, -0.544], [-4.618, 3.079, -0.544], [-4.618, 6.157, -0.544], [1.539, 6.157, -0.544], [-1.539, 3.079, -0.544], [-1.539, 6.157, -0.544], [-3.079, 6.157, 0.544], [-6.157, 3.079, 0.544], [0.0, 6.157, 0.544], [-3.079, 3.079, 0.544], [-6.157, 6.157, 0.544], [0.0, 0.0, 0.544], [0.0, 3.079, 0.544], [-3.079, 7.696, 1.633], [-6.157, 4.618, 1.633], [-3.079, 1.539, 1.633], [-3.079, 4.618, 1.633], [-6.157, 7.696, 1.633], [0.0, 1.539, 1.633], [0.0, 4.618, 1.633], [-1.539, 4.618, 2.721], [-4.618, 1.539, 2.721], [1.539, 4.618, 2.721], [-1.539, 1.539, 2.721], [-4.618, 4.618, 2.721], [-4.618, 7.696, 2.721], [-7.696, 4.618, 2.721], [-1.539, 6.157, 3.81], [-4.618, 3.079, 3.81], [1.539, 6.157, 3.81], [-1.539, 3.079, 3.81], [-4.618, 6.157, 3.81], [-7.696, 3.079, 3.81], [1.539, 3.079, 3.81], [0.001, 3.079, 4.901], [0.001, 6.156, 4.897], [-6.158, 6.157, 4.9], [0.001, 0.001, 4.897], [-3.077, 3.079, 4.9], [-3.079, 6.159, 4.898], [-6.156, 3.078, 4.898], [-3.075, 1.535, 5.989], [-6.157, 7.701, 5.989], [-3.075, 4.622, 5.994], [0.004, 4.62, 5.994], [-6.158, 4.615, 5.994], [-3.078, 7.697, 5.992], [0.002, 1.539, 5.993], [-4.62, 7.705, 7.077], [-4.616, 4.619, 7.077], [-1.534, 7.69, 7.075], [1.544, 4.625, 7.082], [-1.538, 1.532, 7.08], [-1.534, 4.622, 7.082], [-7.697, 4.616, 7.085], [-4.61, 6.17, 8.161], [-1.545, 3.072, 8.159], [-4.62, 3.069, 8.159], [-7.682, 6.164, 8.165], [-7.712, 3.078, 8.19], [1.545, 6.158, 8.193], [-1.519, 6.161, 8.186], [0.002, 3.08, 9.224], [-3.072, 6.165, 9.247], [-6.157, 3.073, 9.248], [-6.138, 6.172, 9.255], [-3.088, 3.068, 9.247], [0.021, 6.16, 9.3], [3.065, 6.157, 9.31], [-6.129, 4.622, 10.312], [-3.096, 4.616, 10.307], [-3.074, 7.697, 10.34], [0.0, 4.592, 10.339], [0.004, 1.571, 10.35], [-3.061, 1.549, 10.406], [-6.16, 7.69, 10.423], [-7.658, 4.769, 11.375], [-1.567, 4.483, 11.372], [-4.611, 4.611, 11.408], [-1.554, 7.708, 11.455], [1.498, 4.344, 11.473], [-4.581, 7.696, 11.475], [-1.503, 1.818, 11.474], [-7.392, 3.179, 13.263], [-1.759, 6.085, 13.249], [-4.678, 3.123, 13.31], [-4.474, 6.075, 13.319], [-1.914, 3.415, 13.509], [-7.414, 5.818, 13.531], [0.709, 5.175, 13.617], [-0.779, 1.016, 13.637], [-5.957, 7.89, 14.545], [-3.566, 1.427, 15.0], [-3.514, 3.968, 15.473], [-5.958, 2.907, 15.466], [-1.034, 5.103, 15.542], [-5.681, 5.525, 15.508], [-3.196, 6.568, 15.424], [-8.21, 4.145, 15.544], [-1.203, 2.538, 15.782], [1.181, 3.663, 15.797], [1.529, 6.185, 15.895], [-3.8, 7.881, 17.592], [-4.169, 5.368, 17.677], [-4.413, 2.833, 17.86], [-5.995, 9.329, 17.893], [-6.313, 6.845, 17.714], [-6.65, 4.258, 17.666], [-2.149, 1.482, 18.004], [0.627, 5.116, 18.037], [0.291, 2.607, 18.023], [-1.557, 6.518, 17.671], [-1.959, 4.007, 17.805], [-6.005, 2.914, 20.052], [-3.278, 6.566, 19.902], [-3.483, 4.003, 20.006], [-8.353, 4.335, 20.129], [-5.532, 7.955, 19.991], [-5.891, 5.429, 19.918], [-1.329, 2.671, 20.741], [1.55, 6.29, 20.475], [1.182, 3.784, 20.218], [-3.727, 1.492, 20.074], [-1.035, 5.102, 20.096]]}}], "notes_on_the_results": {"notes": ["the search could add or remove atoms at the chemical potentials given, as if from a reservoir, and the interface energy includes what that gained; had the two crystals been their only source, with pure elements left over, the same cells would give 2.14 J/m², or less if those elements reacted in turn", "the learned potential has this contact's own cell up to 12% from r²SCAN's, so its choice of cells, and the strain energy that the interface energy rests on, are less sure"]}, "run_times": ["structure search with the learned potential PET-MAD, 2 runs (180 to 204 atoms): 943 to 1,412 s each on 16 vCPUs (AMD EPYC).", "r²SCAN relaxation in our DFT code, 2 runs (180 to 204 atoms): 182 to 200 s each on 16 vCPUs (AMD EPYC, Intel Xeon).", "r²SCAN single point in our DFT code (180 atoms): 1,026 s on 16 vCPUs (Intel Xeon).", "r²SCAN single point in our DFT code (204 atoms): 206 s on 16 vCPUs (Intel Xeon)."]}